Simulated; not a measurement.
{"formula": "La2Zn3", "space_group": "Fdd2", "property": "relaxed structure and formation energy", "method": {"name": "r²SCAN", "program": "dft", "known_error": "On alloys and other crystals with few anions or none in our tests, it missed measured formation enthalpies by 0.05 eV per atom and volumes by 1.5% on average. Its competing phases and elements may have used any of our builds. Put on one zero, their energies agreed within 0.13 meV per atom in nine of ten, but about one magnetic run in fifty ended in another state."}, "notes": ["A learned potential took the relaxation's first steps, and DFT finished it. No distortion of lower symmetry was looked for, except any that an order of spins or orbitals brings, so the crystal may be unstable against one.", "The hull is built from a list of measured and predicted phases of these elements, in the same method. Most of those were relaxed by a learned potential and then loosely by DFT, which in a few left the potential's cell as it was.", "The states at the Fermi level are averaged over about 0.1 eV.", "A label such as Zn1 counts that element's sites, in the structure's order.", "The formation energy is relative to double hcp La and hcp Zn."], "values": {"formation_energy_eV_per_atom": -0.304, "energy_above_hull_meV_per_atom": 67, "cohesive_energy_eV_per_atom": 2.76, "band_gap_eV": 0.0, "states_at_fermi_level_per_eV_per_atom": 0.98, "unenhanced_sommerfeld_coefficient_mJ_per_K2_per_mol_of_atoms": 2.32, "density_g_per_cm3": 6.62, "volume_Å3_per_atom": 23.76, "magnetic_order": "none", "dimensions_of_bonding": 3, "is_polar": true, "nearest_neighbours_Å": {"Zn–Zn": 2.61, "La–Zn": 3.14}, "neighbours": {"La": "10 Zn at 3.14 to 3.67 Å and 5 La (1 at 3.59, 2 at 3.74 and 2 at 3.83 Å)", "Zn1": "4 Zn (2 at 2.61 and 2 at 2.68 Å) and 8 La (4 at 3.39, 2 at 3.57 and 2 at 3.67 Å) [icosahedron]", "Zn2": "4 Zn (1 at 2.61, 1 at 2.68 and 2 at 2.88 Å) and 6 La at 3.14 to 3.28 Å"}, "lowest_mixture_of_other_formulas": [{"formula": "LaZn2", "space_group": "Imma", "share_of_atoms": 0.6, "formation_energy_eV_per_atom": -0.4, "structure_is_from": "the Materials Project"}, {"formula": "LaZn", "space_group": "Pm-3m", "share_of_atoms": 0.4, "formation_energy_eV_per_atom": -0.329, "structure_is_from": "the Materials Project"}], "energy_above_that_mixture_meV_per_atom": 67}, "structure": {"cell": {"a": 9.842, "b": 16.201, "c": 5.961}, "sites": [["La", "16b", 0.085, 0.2031, 0], ["Zn", "8a", 0, 0, 0.2329], ["Zn", "16b", 0.083, 0.1252, 0.4922]], "relaxed_in": "r²SCAN", "before_relaxation": {"source": "a calculated one from the Alexandria database", "space_group": "Fdd2", "cell": {"a": 9.999, "b": 16.143, "c": 5.985}, "sites": [["La", "16b", 0.0823, 0.2013, 0], ["Zn", "8a", 0, 0, 0.2218], ["Zn", "16b", 0.0803, 0.1242, 0.4945]]}}, "notes_on_the_results": {"notes": ["Another structure of this formula, one from Alexandria in space group Cmcm, lies 33 meV per atom below the crystal. That structure has a formation energy of −0.337 eV per atom and 24.4 Å³ per atom, and is listed with 10 atoms in its primitive cell. On its own mesh of k-points, that structure's gap is zero in r²SCAN.", "No lower state came from starting with parallel or opposed spins."]}, "run_times": {"relaxation_and_ground_state": ["The learned potential PET-MAD, first guess at the structure, which DFT may not use (10 atoms): 13 s on 4 vCPUs (AMD EPYC).", "r²SCAN single point, 7 runs (10 atoms): from 24 s (135 k-points, light settings) to 73 s (135 k-points, spin-polarised, light settings) on 4 vCPUs (Intel Xeon), summing to 6.0 min.", "r²SCAN single point, 10 runs (spin-polarised, light settings): from 17 s (10 atoms, 135 k-points) to 40 s (20 atoms, 72 k-points) on 16 vCPUs (Intel Xeon), summing to 4.5 min.", "r²SCAN relaxation (10 atoms, 192 k-points, 6 steps): 10 s on 16 vCPUs (AMD EPYC).", "r²SCAN single point with band energies (10 atoms, 245 k-points, bands at 176 k-points): 23 s on 16 vCPUs (Intel Xeon).", "Together these used 1.8 vCPU-hours."]}}